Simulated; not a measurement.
{"formula": "Ir4PtAl5", "space_group": "P4/mmm", "property": "electric field gradients and quadrupole couplings", "method": {"name": "r²SCAN", "program": "dft", "known_error": "These runs use's own PAW data, which differ from the ground state's."}, "notes": ["The gradients are for atoms at rest. Vzz is the tensor's principal value of largest size. A coupling is the size of eQVzz/h, for the isotope's tabulated quadrupole moment Q (Stone, IAEA, INDC(NDS)-0833, 2021). A site's number counts its element's sites in the structure's order.", "Spin–orbit coupling is left out, which can move the gradients at and beside Ir and Pt. In our tests it moved some heavy elements' by next to nothing, and Bi's in Bi₂Se₃ by over half.", "We haven't compared a gradient at Pt with measurement, so the known error doesn't cover it."], "caution": "Some of these results are doubtful; see the notes after them.", "values": {"sites": {"Ir1": {"Vzz_1e21_V_per_m2": 9.44, "asymmetry": 0.0, "Vzz_axis": "along c", "isotope": "191Ir", "quadrupole_coupling_size_MHz": 186, "highest_NQR_line_MHz": 93.2}, "Ir2": {"Vzz_1e21_V_per_m2": 10.6, "asymmetry": 0.0, "Vzz_axis": "along c", "isotope": "191Ir", "quadrupole_coupling_size_MHz": 210, "highest_NQR_line_MHz": 105}, "Pt": {"Vzz_1e21_V_per_m2": 2.7, "asymmetry": 0.0}, "Al1": {"Vzz_1e21_V_per_m2": -0.05, "asymmetry": 0.0, "isotope": "27Al", "quadrupole_coupling_size_MHz": 0.19, "highest_NQR_line_MHz": 0.057}, "Al2": {"Vzz_1e21_V_per_m2": -0.29, "asymmetry": 0.0, "isotope": "27Al", "quadrupole_coupling_size_MHz": 1.02, "highest_NQR_line_MHz": 0.306}, "Al3": {"Vzz_1e21_V_per_m2": -0.1, "asymmetry": 0.0, "isotope": "27Al", "quadrupole_coupling_size_MHz": 0.352, "highest_NQR_line_MHz": 0.106}}}, "structure": {"cell": {"a": 2.937, "c": 15.818}, "sites": [["Ir", "2g", 0, 0, 0.2076], ["Ir", "2g", 0, 0, 0.4034], ["Pt", "1a", 0, 0, 0], ["Al", "1d", 0.5, 0.5, 0.5], ["Al", "2h", 0.5, 0.5, 0.1077], ["Al", "2h", 0.5, 0.5, 0.305]], "relaxed_in": "r²SCAN", "starting_structure": "a calculated one from the Alexandria database"}, "ground_state": {"method": "r²SCAN", "program": "dft", "energy_above_hull_meV_per_atom": 31, "magnetic_order": "none"}, "notes_on_the_results": {"notes": ["By Löwdin's projections in the DFT code, Ir1's d orbitals hold 8.20 electrons, and dxy + dx²−y² − (dxz + dyz)/2 − dz² is −0.10, with z along the axis of Vzz; Ir2's d orbitals hold 8.20 electrons, and dxy + dx²−y² − (dxz + dyz)/2 − dz² is −0.02, with z along the axis of Vzz. These counts move charge from anions to cations, so they compare only between sites with like neighbours, and to about 0.03 electron. A positive imbalance makes Vzz more positive, but uneven p orbitals, which aren't counted, often outweigh it.", "The gradient at Pt is what is left of large parts that cancel.", "The gradient at Ir1 and Ir2 is less sure than the known error says.", "At Pt, Al1, Al2 and Al3, a coarser mesh of k-points may change the gradient by up to a quarter, or by 0.04 × 10²¹ V/m² where it is small."]}, "run_times": {"this_property": ["r²SCAN single point with electric field gradients (10 atoms, 2,904 k-points): 2.1 min on 4 vCPUs (Intel Xeon).", "r²SCAN single point with electric field gradients on a coarser k-mesh as a check (10 atoms, 1,350 k-points): 39 s on 4 vCPUs (Intel Xeon).", "r²SCAN single point (10 atoms, 676 k-points): 17 s on 4 vCPUs (AMD EPYC).", "Together these used 12 vCPU-minutes."]}}